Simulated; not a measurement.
{"formula": "Ru3Ga2Al", "space_group": "Cmmm", "property": "optical response and colour of a metal", "method": {"name": "r²SCAN", "program": "dft", "known_error": "In our tests on 21 metals, its reflectance near 633 nm missed the measured one by 4 percentage points in the median, but by 19 to 28 in copper, TiN and AuAl₂, and in an earlier test by 38 in VN."}, "notes": ["The spectrum is that of independent particles, without local fields or spin–orbit coupling. The free electrons' damping isn't calculated, but taken as 0.1 eV. The transitions between bands are smeared by 0.1 eV, and their lifetimes, which would smooth peaks and dips, are left out.", "A reflectance is a flat surface's at normal incidence, and the colour is that of its mirror reflection in daylight. They and ε are means over polarisations. The film is free-standing and has that mean ε, and the sunlight is AM1.5G. The sphere is far smaller than the wavelength, and a value for a range is a mean over photon energy. The dip is the lowest clear local minimum from 390 to 750 nm, and its place is only rough.", "The lowest plasmon is taken as the first energy at which ε₁ rises through zero with an ε₂ under 2, or under 5 if that zero is sharp. The strongest peak of energy loss can lie far higher."], "values": {"unscreened_plasma_energy_of_free_electrons_eV": 7.04, "least_unscreened_plasma_energy_over_polarisations_eV": 6.76, "polarisation_of_plasmon_and_onset": "none, as they are those of the mean ε", "lowest_plasmon_eV": 2.04, "interband_onset_eV": null, "width_of_clear_window_above_plasmon_eV": 0.0, "reflectance_percent": {"450 nm": 42, "550 nm": 26, "633 nm": 40, "650 nm": 50}, "permittivity_at_633_nm": {"ε1": -1.7, "ε2": 3.7}, "dip_in_reflectance": {"wavelength_nm": 580, "reflectance_percent": 23}, "interband_ε2": {"0.5 eV": 39, "0.75 eV": 13, "1 eV": 6.2, "1.25 eV": 3.3, "1.5 eV": 2.0, "2 eV": 3.2, "3 eV": 11, "5 eV": 5.5}, "plasmonic_quality_−ε1/ε2_at_633_nm": 0.45, "colour_CIELAB": {"L*": 61, "a*": 10, "b*": -16, "C*": 19}, "sunlight_absorbed_by_an_opaque_piece_percent": 34, "daylight_through_a_10_nm_film_percent": 56, "width_of_hyperbolic_range_eV": 0.0, "absorption_of_a_small_sphere_in_water_um2_per_um3": {"400 to 700 nm": 23, "700 to 1350 nm": 4.7}, "mean_interband_ε2_from_800_to_2500_nm": 9.5}, "structure": {"cell": {"a": 4.23, "b": 12.703, "c": 2.992}, "sites": [["Ru", "2a", 0, 0, 0], ["Ru", "4i", 0, 0.3321, 0], ["Ga", "4j", 0, 0.1646, 0.5], ["Al", "2c", 0.5, 0, 0.5]], "relaxed_in": "r²SCAN", "starting_structure": "a calculated one from the Alexandria database"}, "ground_state": {"method": "r²SCAN", "program": "dft", "energy_above_hull_meV_per_atom": 0, "magnetic_order": "none"}, "notes_on_the_results": {"notes": ["The free electrons' plasma energy is 7.04 eV (7.2 along a, 6.8 along b and 7.1 along c). With the transitions between bands, the lowest plasmon lies at 2.04 eV, where the mean ε₁ rises through zero and ε₂, with the free electrons' part, is 4.0. With such a loss a zero counts only if its width is under a fifth of its energy, and this one's width is 0.38 eV. By axis, the lowest plasmons are: 2.04 eV along a, 2.04 eV along b and 2.03 eV along c.", "Up to 8 eV, the mean ε₂ of the transitions between bands has local peaks of 13 at 2.8 eV, 14 at 4.0 eV and 11 at 7.0 eV. It is already over 1 at 0.3 eV, the lowest energy that is looked at, so no onset is given. It is over 1 at the plasmon, so no clear window, in which it would stay under 1, opens there.", "At 633 nm, depending on the polarisation, it reflects 40% along a, 41% along b and 38% along c, a contrast of 3 points.", "Between 0.5 and 5 eV, a small sphere of it in water absorbs with its most prominent peak at 1.87 eV, where its cross-section for each volume is 58 μm² per μm³ and ε is −3.4 + 3.4i for the polarisation that absorbs most. By 5 eV that cross-section has risen further, to 81. The sphere's plasmon needs ε₁ near −3.5 and a small ε₂."]}, "run_times": {"this_property": ["r²SCAN single point with independent-particle optics (6 atoms, 720 k-points, 180-point k-mesh for the optics, 81 bands, k·p interpolation between the k-points): 61 s on 4 vCPUs (AMD EPYC)."]}}